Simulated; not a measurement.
{"material": "amorphous Ge₂₆Te₃₉Se₃₅", "family": "selector and phase-change alloys", "design": {"base": "Ge", "second": "Se", "second_percent": 35, "third": "Te", "third_percent": 39, "fourth": null, "fourth_percent": 0}, "nominal_atomic_percent": {"Ge": 26.0, "Se": 35.0, "Te": 39.0}, "method": "One cell of this glass, which learned potentials quenched from the melt and DFT then relaxed. One cell's values scatter about the glass's. The melts were cooled under a load, which was chosen to bring six trial glasses near their measured densities. So fast a quench leaves more disorder than a real glass has, and the composition may really crystallise or unmix. VASP then calculated the cells in r²SCAN+rVV10 at one k-point, without spin. A cell counts as relaxed if no force is over 0.15 eV/Å. A learned potential proposes how the ions follow a strain or a field, and directions in which it slides are pinned. That can leave one cell's modulus a fifth too high. The moduli are Voigt's averages, an upper bound. Neighbours are counted within 0.4 Å of the sum of their covalent radii but not across four-membered rings, and their means are over the atoms. The mean bond length averages each kind of bond's median. The formation energy is from the elements' crystals and molecules, whose runs had their own cutoff and k-meshes, with no correction. The electrons' responses are plain r²SCAN's. The spectrum is of independent electrons on a finer mesh, with the empty bands raised by HSE06's shift. Tauc's line is fitted where α is 100,000 to 400,000 per cm. The index is at 1550 nm, from that spectrum alone. The index leaves out the defects' absorption, below the Tauc gap or under 0.25 eV in r²SCAN. A nearly gapless cell's index can be a fifth from the others'.", "check_against_measurements": {"summary": "Against measurements on chalcogenide films and glasses, this method's mean error, and its root-mean-square error in a change, were: density 3% low and 4% (32 cases, and 1 with no value); Young's modulus 14% low and 20% (32 cases); index 7% high and 11% (18 cases); dielectric constant κ 4% high and 24% (8 cases, and 2 with no value); Tauc gap 22% low and 29% (27 cases). Over amorphous materials of all sorts, they were 1% high and 2% for 50 bond lengths, and 1% high and 13% for 53 coordination numbers. Between like materials the Tauc gap did no better than predicting no change. There were too few cases to judge dielectric constant κ. No formation energy or thermal conductivity was compared.", "properties": {"density": {"bar": "met", "least_change_taken_as_resolved": "10%"}, "Young's modulus": {"bar": "missed, with an error in a change of 20%, against a bar of 13% and 44% for predicting no change", "least_change_taken_as_resolved": "22%"}, "refractive index": {"bar": "missed, with an error in a change of 11%, against a bar of 3.5% and 22% for predicting no change", "least_change_taken_as_resolved": "13%"}, "mean bond length": {"bar": "missed, with an error in a change of 2.7% among films, against a bar of 2% and 22% for predicting no change", "least_change_taken_as_resolved": "4%"}, "mean coordination number": {"bar": "missed, with an error in a change of 13% (15% among films), against a bar of 10% and 69% for predicting no change", "least_change_taken_as_resolved": "17%"}}, "failed": {"Tauc gap, between like materials": "an error in a change of 29%, against a bar of 9% and 24% for predicting no change"}}, "atoms_in_the_cell": {"Ge": 26, "Se": 35, "Te": 39}, "density_g_per_cm3": 4.776, "youngs_modulus_gpa": 18.247, "mean_coordination": 2.54, "mean_bond_length_angstrom": 2.522, "formation_energy_ev_per_atom": -0.069, "refractive_index": 3.144, "tauc_gap_ev": 0.934, "bulk_modulus_gpa": 12.365, "shear_modulus_gpa": 7.275, "hse06_gap_between_levels_at_gamma_ev": 1.086, "failures": ["It gave no response to a field. The electrons didn't reach self-consistency."], "structure_from_the_learned_potential": {"cubic_cell_side_angstrom": 14.912, "positions_angstrom": {"Ge": [[5.768, 0.156, 6.127], [10.476, 9.648, 3.452], [5.254, 11.007, 10.765], [13.524, 10.894, 5.104], [8.589, 7.156, 10.58], [9.777, 4.193, 12.368], [7.538, 7.68, 2.869], [2.198, 4.115, 1.499], [12.417, 6.465, 10.441], [3.898, 6.681, 1.939], [0.855, 2.034, 14.191], [10.242, 6.758, 5.416], [2.318, 6.319, 7.648], [10.202, 13.108, 10.958], [0.793, 2.514, 7.97], [3.851, 12.358, 7.635], [12.135, 12.275, 7.721], [14.005, 2.403, 0.972], [1.772, 9.139, 0.828], [0.913, 2.117, 11.082], [5.3, 7.419, 9.09], [4.651, 11.204, 14.523], [14.195, 10.991, 14.155], [7.227, 11.41, 2.244], [1.902, 10.159, 6.835], [7.777, 1.087, 11.17]], "Se": [[3.937, 9.083, 10.251], [2.683, 1.885, 0.826], [1.707, 11.847, 8.544], [9.621, 8.164, 1.748], [9.544, 1.813, 12.566], [2.49, 1.576, 9.377], [6.136, 6.841, 1.124], [0.792, 11.292, 1.074], [12.853, 9.499, 3.292], [2.862, 5.839, 14.864], [14.608, 7.205, 11.073], [7.464, 13.461, 5.896], [7.536, 7.835, 8.533], [10.258, 5.634, 7.501], [6.998, 10.866, 14.861], [3.58, 4.756, 3.318], [0.775, 8.068, 7.093], [13.091, 10.11, 7.332], [0.752, 10.874, 12.28], [3.57, 9.105, 14.182], [2.674, 8.462, 2.924], [8.643, 4.785, 10.39], [0.618, 0.289, 12.593], [1.38, 3.817, 12.681], [4.979, 5.364, 10.242], [5.535, 12.837, 9.201], [4.264, 10.262, 6.604], [13.098, 8.924, 14.596], [14.797, 4.378, 2.014], [3.595, 14.128, 6.035], [4.489, 6.858, 6.898], [4.263, 12.376, 12.48], [14.087, 2.975, 9.673], [0.177, 7.63, 14.775], [9.858, 9.089, 5.668]], "Te": [[12.763, 5.834, 7.947], [11.571, 2.635, 0.209], [1.447, 4.298, 6.213], [5.338, 1.939, 11.62], [5.895, 3.559, 13.744], [7.244, 7.913, 12.646], [8.497, 1.51, 8.712], [14.429, 9.695, 10.443], [7.664, 10.387, 11.537], [10.82, 8.507, 10.47], [8.002, 5.745, 4.536], [12.191, 13.102, 5.225], [12.536, 12.959, 14.329], [6.002, 13.711, 2.525], [14.013, 0.206, 2.4], [2.446, 5.877, 10.243], [12.178, 2.215, 6.451], [5.806, 1.834, 8.148], [8.67, 4.961, 14.63], [1.121, 11.224, 4.606], [6.334, 9.696, 3.958], [12.57, 6.176, 4.338], [11.196, 11.281, 12.545], [13.633, 13.599, 9.435], [9.711, 0.675, 2.992], [7.88, 13.576, 12.046], [12.317, 4.662, 12.322], [11.053, 5.259, 1.198], [9.704, 12.013, 2.729], [14.666, 0.571, 6.449], [3.634, 12.762, 1.467], [11.739, 3.514, 4.097], [9.718, 12.064, 8.623], [6.075, 2.362, 4.756], [7.524, 2.568, 2.353], [6.363, 1.124, 0.323], [9.327, 0.343, 5.673], [1.118, 1.089, 4.025], [11.671, 0.311, 10.596]]}}, "structure_relaxed_by_dft": {"cubic_cell_side_angstrom": 14.959, "positions_angstrom": {"Ge": [[5.934, 14.772, 5.963], [10.564, 9.78, 3.328], [5.282, 10.972, 10.723], [13.547, 10.817, 5.142], [8.649, 7.208, 10.624], [9.92, 4.235, 12.351], [7.513, 7.864, 2.879], [2.293, 4.167, 1.669], [12.468, 6.537, 10.437], [3.977, 6.759, 1.997], [0.834, 2.186, 14.379], [10.121, 7.048, 5.466], [2.263, 6.191, 7.786], [10.251, 13.137, 11.052], [0.778, 2.335, 8.026], [3.965, 12.175, 7.507], [12.174, 12.23, 7.749], [14.092, 2.542, 1.168], [1.82, 9.19, 0.859], [0.853, 2.251, 11.218], [5.264, 7.354, 9.214], [4.704, 11.262, 14.502], [14.35, 11.033, 14.13], [7.368, 11.597, 2.096], [1.941, 9.978, 6.902], [7.874, 1.257, 10.968]], "Se": [[3.931, 9.036, 10.363], [2.764, 1.99, 0.845], [1.85, 11.727, 8.544], [9.596, 8.281, 1.696], [9.598, 1.864, 12.502], [2.524, 1.798, 9.598], [6.181, 6.974, 1.117], [0.853, 11.348, 1.051], [12.919, 9.436, 3.284], [2.884, 5.877, 0.069], [14.639, 7.398, 11.008], [7.563, 13.169, 5.816], [7.49, 7.831, 8.599], [10.132, 6.033, 7.613], [7.068, 10.971, 14.779], [3.76, 4.831, 3.414], [0.737, 7.951, 7.197], [13.065, 10.031, 7.355], [0.849, 10.899, 12.259], [3.595, 9.155, 14.231], [2.713, 8.518, 2.985], [8.759, 4.836, 10.393], [0.588, 0.445, 12.786], [1.223, 3.972, 12.828], [4.916, 5.332, 10.406], [5.655, 12.684, 9.074], [4.297, 9.992, 6.594], [13.206, 9.003, 14.545], [0.006, 4.417, 2.333], [3.766, 13.827, 5.774], [4.449, 6.665, 7.036], [4.304, 12.37, 12.421], [14.071, 2.872, 9.702], [0.22, 7.686, 14.825], [9.817, 9.424, 5.542]], "Te": [[12.642, 5.737, 7.938], [11.677, 2.864, 0.301], [1.244, 4.262, 6.341], [5.393, 1.88, 11.703], [5.986, 3.695, 13.638], [7.4, 7.994, 12.748], [8.434, 1.792, 8.447], [14.342, 9.925, 10.458], [7.721, 10.426, 11.475], [10.874, 8.566, 10.653], [7.906, 5.978, 4.608], [12.169, 12.996, 5.239], [12.719, 13.034, 14.341], [6.15, 13.892, 2.308], [13.95, 0.408, 2.638], [2.402, 5.97, 10.401], [11.579, 2.266, 6.64], [5.68, 1.352, 8.065], [8.763, 5.111, 14.54], [1.115, 11.059, 4.677], [6.393, 9.994, 3.857], [12.313, 6.108, 4.376], [10.796, 11.538, 13.094], [13.724, 13.43, 9.521], [9.426, 0.323, 2.899], [7.827, 13.768, 11.794], [12.449, 4.732, 12.346], [11.031, 5.479, 1.197], [9.948, 12.099, 2.26], [0.197, 0.217, 6.62], [3.753, 12.786, 1.452], [11.222, 3.559, 4.247], [9.782, 12.126, 8.689], [6.102, 2.202, 4.831], [7.636, 2.605, 2.435], [6.534, 1.321, 0.197], [9.471, 0.3, 5.691], [1.266, 0.774, 4.137], [11.859, 0.184, 10.677]]}}, "run_times": ["melt and quench on a learned NEP in LAMMPS, and an anneal on PET-MAD-S 1.6, 6 runs (100 atoms): 1,046 to 1,864 s each on 4 vCPUs (AMD EPYC).", "r²SCAN+rVV10 relaxation in VASP, 6 runs (100 atoms): 862 to 1,329 s each on 16 vCPUs (AMD EPYC, Intel Xeon).", "r²SCAN response to a field in VASP, with no result, 3 runs: 167 to 11,402 s each on 16 vCPUs (AMD EPYC, Intel Xeon).", "r²SCAN+rVV10 elastic constants in VASP, 6 runs (100 atoms): 848 to 1,336 s each on 16 vCPUs (AMD EPYC, Intel Xeon).", "HSE06 levels in VASP, 4 runs (100 atoms): 193 to 292 s each on 16 vCPUs (AMD EPYC, Intel Xeon).", "r²SCAN optical spectrum in VASP, 4 runs (100 atoms): 697 to 1,085 s each on 16 vCPUs (AMD EPYC, Intel Xeon).", "r²SCAN response to a field in VASP (100 atoms): 1,621 s on 16 vCPUs (Intel Xeon).", "r²SCAN+rVV10 force constants in VASP (100 atoms): 823 s on 16 vCPUs (Intel Xeon)."]}